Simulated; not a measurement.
{"material": "amorphous As₃₁Si₁₃Se₅₆", "nominal_atomic_percent": {"As": 31.0, "Se": 56.0, "Si": 13.0}, "how_its_cells_were_made": "A learned potential (a NEP) cooled 6 melts of about 100 atoms (starting temperature 1200 K) at 0.7 K/ps, under 0.3 GPa, and another, PET-MAD, annealed them. VASP, in r²SCAN+rVV10 without spin, then relaxed each glass's atoms and volume at 0 K. The melts were cooled under a load, which was chosen to bring six trial glasses near their measured densities. So fast a quench leaves more disorder than a real glass has, and the composition may really crystallise or unmix.", "cell": "Number 5 of 6. One cell's values scatter about the glass's.", "atoms_in_the_cell": {"As": 30, "Se": 55, "Si": 13}, "structure": {"method": "A learned potential's quench, last relaxed in r²SCAN+rVV10 by our DFT code.", "cubic_cell_side_angstrom": 14.24, "positions_angstrom": {"As": [[11.96, 12.91, 11.11], [7.47, 12.84, 12.92], [5.96, 6.29, 0.77], [12.88, 3.68, 13.94], [8.52, 3.44, 0.53], [11.51, 11.37, 2.21], [4.96, 1.95, 3.28], [0.14, 6.28, 2.08], [2.78, 9.53, 6.21], [7.32, 9.52, 11.75], [11.57, 0.54, 5.41], [13.8, 6.89, 6.4], [4.0, 9.51, 8.42], [3.38, 1.57, 9.67], [9.76, 12.06, 10.21], [7.13, 10.38, 6.74], [13.33, 4.28, 11.54], [3.79, 11.8, 2.45], [10.26, 1.68, 7.25], [1.44, 2.12, 12.96], [9.13, 10.21, 5.21], [12.68, 0.36, 0.72], [9.42, 4.53, 2.68], [0.74, 14.19, 14.08], [8.22, 6.96, 0.06], [2.92, 0.42, 11.9], [6.03, 4.36, 9.66], [11.18, 12.71, 0.09], [1.79, 5.9, 5.7], [1.28, 12.5, 5.69]], "Se": [[8.79, 14.02, 11.31], [8.32, 1.17, 1.3], [8.25, 6.15, 12.01], [9.54, 10.46, 11.96], [3.61, 11.78, 5.89], [9.99, 5.89, 8.36], [3.63, 0.9, 5.09], [6.15, 3.92, 0.84], [11.28, 2.95, 2.85], [0.72, 2.73, 3.59], [2.33, 5.97, 1.06], [2.37, 10.18, 10.05], [11.9, 1.0, 8.91], [5.32, 0.07, 9.36], [0.07, 2.19, 10.96], [6.01, 11.49, 11.52], [8.22, 3.25, 4.38], [11.55, 9.06, 8.08], [1.05, 7.0, 11.77], [3.77, 7.15, 9.05], [4.14, 8.16, 12.78], [5.84, 3.28, 7.51], [12.01, 12.61, 6.31], [7.48, 9.25, 14.17], [1.26, 9.64, 0.12], [4.14, 4.15, 3.91], [11.82, 9.13, 1.32], [3.67, 12.18, 0.05], [12.53, 11.37, 12.88], [3.51, 1.53, 1.35], [12.53, 5.21, 5.16], [7.86, 8.91, 8.47], [5.76, 8.66, 5.74], [5.84, 13.16, 2.52], [11.01, 3.87, 10.88], [0.54, 8.2, 3.49], [11.74, 7.51, 11.4], [0.53, 10.41, 6.62], [13.89, 11.69, 2.58], [1.02, 14.2, 7.47], [8.33, 0.24, 7.46], [4.36, 9.43, 2.25], [7.76, 2.8, 10.34], [6.09, 0.58, 13.14], [9.79, 13.89, 4.09], [4.13, 3.49, 10.93], [13.36, 11.75, 9.51], [11.27, 5.5, 0.03], [13.79, 6.06, 8.67], [7.86, 10.5, 3.22], [1.9, 3.84, 6.96], [0.94, 13.21, 11.86], [6.72, 6.77, 3.05], [9.46, 7.83, 5.2], [11.53, 1.79, 13.41]], "Si": [[9.67, 7.93, 7.45], [4.83, 14.04, 0.63], [0.28, 4.91, 4.08], [13.17, 13.49, 8.06], [6.17, 8.95, 3.5], [10.51, 5.71, 12.1], [9.4, 1.69, 3.21], [2.83, 8.11, 10.89], [11.8, 7.06, 9.17], [2.56, 2.89, 4.99], [6.87, 1.58, 8.64], [14.01, 9.54, 1.84], [2.12, 7.59, 13.71]]}}, "density": {"method": "The volume that VASP's r²SCAN+rVV10 gave after the learned potential's quench.", "known_error": "It was about 4% under the measured density in 32 chalcogenide glasses and films.", "g_per_cm3": 4.0}, "thermal_conductivity": {"method": "Calculated by the harmonic theory of Allen and Feldman, in r²SCAN+rVV10 without spin, by our plane-wave PAW DFT code. That relaxed the cell's atoms again at its volume, to 0.003 eV/Å, and found its force constants by perturbation theory, at 300 eV and Γ. They were interpolated to 4×4×4 wavevectors, with the long-ranged forces of the Born charges. A mode's diffusivity sums its couplings to the others by the heat flux, and we gave that sum's delta function a Gaussian's standard deviation of 0.47 meV, which is four spacings of the lower half of the modes. The modes have Bose–Einstein statistics, and the structure is frozen at every temperature. Anharmonicity, the long free paths of sound waves, any electrons' heat and a film's interfaces are left out.", "known_error": "It usually reads low, and it failed its check on changes. For about 35 chalcogenide glasses and films at room temperature, it gave a median of about 0.75 of the measured value, and 0.6 to 1.15 for eight in ten. Most bulk selenides read about 0.7, as did Ge₂Sb₂Te₅, the best-measured film, while one laboratory's films and two Te-rich glasses mostly read high. It followed the changes among bulk Ge–Ga–Se glasses, but among like tellurides it did worse than assuming none. Other temperatures are unchecked, and many such glasses soften or crystallise below 600 K.", "at_300_k_w_per_m_k": 0.131, "along_x_y_and_z_at_300_k_w_per_m_k": [0.137, 0.119, 0.136], "by_temperature_w_per_m_k": {"100 K": 0.116, "150 K": 0.124, "200 K": 0.127, "250 K": 0.129, "300 K": 0.131, "400 K": 0.132, "500 K": 0.133, "600 K": 0.133}}, "dielectric_response": {"method": "Perturbation theory in r²SCAN+rVV10 by our DFT code, on one shifted k-point, with the ions' part from the harmonic modes at Γ. One soft mode can dominate that part in a cell.", "known_error": "These weren't checked against measurements, and defect levels in a quenched cell's gap can inflate them. In 99 chalcogenide cells the electronic constant was a median 6% above that of a method in VASP, and the static one 9%.", "electronic_dielectric_constant": 6.5, "static_dielectric_constant": 8.21, "mean_born_charges_e": {"As": 1.05, "Se": -1.13, "Si": 2.34}}, "run_times": ["r²SCAN+rVV10 relaxation, perturbation theory with a field and Allen–Feldman sums in our DFT code (98 atoms): 934 s on 16 vCPUs (AMD EPYC)."]}